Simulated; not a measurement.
{"formula": "W5RuPt4", "space_group": "P4/mmm", "property": "plasma frequency and Fermi velocity", "method": {"name": "r²SCAN", "program": "The DFT code and BoltzTraP2 26.3.1", "known_error": "In our tests on 28 metals, its plasma frequencies missed the measured ones by 13% in the median and were mostly too high, most of all in the magnets Fe and FeSn, at 1.7 and 2.6 times the measured."}, "notes": ["BoltzTraP2 interpolated the bands from 16128 irreducible k-points. The sums over the Fermi surface are at 300 K, without spin–orbit coupling. The plasma frequency is Drude's, unscreened. All electrons are taken to have one mean free path λ, which isn't calculated. Correlations that make electrons heavier are left out."], "caution": "Some of these results are doubtful; see the notes after them.", "values": {"plasma_frequency_eV": 5.34, "rms_fermi_velocity_1e5_m_per_s": 5.41, "resistivity_times_mean_free_path_1e-16_ohm_m2": 11.0, "lowest_plasma_frequency_eV": 2.98, "highest_plasma_frequency_eV": 6.19, "resistivity_times_mean_free_path_along_best_axis_1e-16_ohm_m2": 8.01, "resistivity_times_mean_free_path_along_worst_axis_1e-16_ohm_m2": 44.7}, "structure": {"cell": {"a": 2.731, "c": 20.335}, "sites": [["W", "1a", 0, 0, 0], ["W", "2g", 0, 0, 0.2029], ["W", "2g", 0, 0, 0.4068], ["Ru", "1d", 0.5, 0.5, 0.5], ["Pt", "2h", 0.5, 0.5, 0.1013], ["Pt", "2h", 0.5, 0.5, 0.3033]], "relaxed_in": "r²SCAN", "starting_structure": "a calculated one from the Alexandria database"}, "ground_state": {"method": "r²SCAN", "program": "dft", "energy_above_hull_meV_per_atom": 90, "magnetic_order": "none"}, "notes_on_the_results": {"notes": ["The plasma frequency is 6.19 eV in the ab plane and 2.98 along c, with a root mean square of 5.34. On their own k-mesh, these sums have 0.57 states per eV and atom at the Fermi level.", "The resistivity times λ is 8.01 × 10⁻¹⁶ Ω m² in the ab plane and 44.7 along c, with a harmonic mean of 11.0.", "These figures aren't quite converged: between the two densest k-meshes that were used, the lowest, the middle and the highest plasma frequency differ by 0.20, 0.02 and 0.02 eV, and their root mean square by 1%."]}, "run_times": {"this_property": ["r²SCAN single point with band energies (10 atoms, 288 k-points, bands at 77 k-points): 34 s on 4 vCPUs (Intel Xeon).", "r²SCAN single point with band energies, 35 runs (10 atoms, 288 k-points): from 10 s (bands at 320 k-points) to 72 s (bands at 949 k-points) on 16 vCPUs, summing to 16 min.", "BoltzTraP2, band interpolation and Boltzmann transport, 5 runs (10 atoms): from 11 s (17 bands, 77 irreducible k-points) to 54 s (17 bands, 2,275 irreducible k-points) on 4 vCPUs (AMD EPYC), summing to 2.2 min.", "BoltzTraP2, band interpolation and Boltzmann transport, 2 runs (10 atoms, 17 bands): 2.9 min (5,880 irreducible k-points) and 29 min (16,128 irreducible k-points) on 32 vCPUs (AMD EPYC).", "Together these used 21 vCPU-hours."]}}